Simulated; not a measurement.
{"formula": "Bi2CuO4", "space_group": "P4/ncc", "property": "barrier to an ion's migration", "of": {"ion": "Cu", "charge": 2, "mechanism": "interstitial", "path": "the easiest"}, "method": {"name": "r²SCAN in a supercell, on paths from nudged elastic bands in the learned potential PET-OMat", "program": "The DFT code, with UPET 0.3.1 and ASE 3.30 for the paths", "known_error": "For insulators' own interstitials we have compared only four barriers with measurements, and plain r²SCAN was 0.2 to 0.4 eV too low for F in three fluorites, and 0.06 for Ag in AgBr; none of those tests was on a magnet."}, "notes": ["For such a defect a potential can be much farther from DFT than for a simple ion in a salt.", "The values leave out spin–orbit coupling.", "The remaining notes are on the crystal's structure and ground state.", "r²SCAN can choose the wrong magnetic order, or give one to a crystal that really has none."], "caution": "The crystal's structure or ground state is in some doubt; see the notes after the results.", "structure": {"origin_choice": 2, "cell": {"a": 8.497, "c": 5.849}, "sites": [["Bi", "8f", 0.0815, 0.9185, 0.25], ["Cu", "4c", 0.25, 0.25, 0.0772], ["O", "16g", 0.0488, 0.1439, 0.0895]], "relaxed_in": "r²SCAN", "starting_structure": "a measured one from the Crystallography Open Database"}, "values": {"barrier_eV": null}, "ground_state": {"method": "r²SCAN", "program": "dft", "energy_above_hull_meV_per_atom": 0, "magnetic_order": "antiferromagnetic"}, "notes_on_the_results": {"notes": ["No barrier is given, since with the charge of Cu as a simple ion, the supercell of one of the interstitial's forms has no gap left, so either that isn't its charge, a level of the interstitial's own is partly filled, or the supercell is too small.", "The search ran in the learned potential PET-OMat, in a supercell of 56 atoms that repeats every 10.3 Å, with the crystal's lattice held. The interstitial is made by adding Cu²⁺, against a uniform background charge.", "As the potential relaxes it, without DFT, the interstitial can rest in several forms. Form A is at (0.15, 0.65, 0.25), with 2 O at 1.96 Å and 2 Bi at 2.56 Å. Form B, which is 0.12 eV higher, is at (0.03, 0.22, 0.37), with 2 O at 1.85 Å, 1 more O at 2.37 Å, 2 Bi at 2.54 to 2.84 Å and 2 Cu at 2.41 to 2.59 Å. Form C, which is 0.32 eV higher, is a pair of Cu atoms 2.31 Å apart that share one Cu site. In r²SCAN, with the potential's correction for the cell's size, form A is the lowest, and form B is 0.07 eV higher.", "Energies are counted from the interstitial's lowest form, and the potential's values, with the same correction for the cell's size, are in brackets. Those values, all of the potential's other figures below and the lengths of the hops come from structures that the potential relaxed and DFT didn't. The interstitial's hop calculated in r²SCAN is one from form B to form B, of 2.63 Å in the ab plane, with its saddle at 0.45 eV (0.44).", "The potential's own energies, on structures that it relaxed and DFT didn't, give 0.44 eV. Taken as they stand, DFT's give a path in the ab plane at 0.45 eV, which includes −0.06 eV for the cell's size, from structures that the potential relaxed and DFT didn't. That figure fails a check, so it may be far off, and doesn't count as a value. The path also needs 1 other kind of hop, with a lower saddle, which only the potential calculated.", "In the supercell the potential has 0.50 eV for the saddle that limits its own easiest path, and on the same structures, with no atom moved, a second potential, MACE-MPA-0, has 0.59 eV.", "The remaining notes are on the crystal's structure and ground state.", "Without a U, the gap in r²SCAN of a compound with moments on an open d shell can be several times too narrow."]}, "run_times": {"this_property": ["The learned potential PET-OMat, relaxations and nudged elastic bands for an interstitial's hops, then single points of the smaller cell in MACE-MPA-0 (57 atoms, at least 14 paths, minima and saddles relaxed again with 225 atoms): 69 min on 16 vCPUs (AMD EPYC).", "The learned potential PET-OMat, finite-difference Hessian to precondition DFT's steps, 3 runs (57 atoms): 41 to 42 s each on 4 vCPUs (AMD EPYC), summing to 2.1 min.", "r²SCAN single point, 8 runs (57 atoms, 1 k-point, spin-polarised, charged cell): 39 s to 2.4 min each on 4 vCPUs, summing to 9.2 min.", "Together these used 19 vCPU-hours."]}}